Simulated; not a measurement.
{"formula": "SrRh2Ge2", "space_group": "I4/mmm", "property": "Seebeck coefficient against doping and temperature", "of": {"carriers": "holes"}, "method": {"name": "Boltzmann equation at a constant relaxation time, on r²SCAN's bands with spin–orbit coupling", "program": "The DFT code and BoltzTraP2 26.3.1", "known_error": "In our tests on six undoped semimetals at 300 K, it had the wrong sign in four, and missed the measured coefficients by 9 to 177 μV/K. In later tests with the DFT code on ScAs and WSi₂, whose bands overlap by over 1 eV, it had the right signs, and missed their small coefficients by up to 7 μV/K. Our only test on a doped crystal whose bands overlap by over 0.1 eV in r²SCAN was Cu₃SbSe₄, which is really a semiconductor, and there it missed measured coefficients by up to 340 μV/K."}, "notes": ["Each mass is that of one parabolic band with as many holes and the same conductivity or Seebeck coefficient. Those are of the holes alone, and count the undoped crystal's own among them. The Seebeck mass is null where no such band was found.", "The values without an axis are for grains of all orientations side by side.", "While one sign of carrier conducts, the coefficient depends on how the relaxation time changes with energy, and not on its length. The second set of values has scattering in proportion to the density of states, which in doped crystals missed measurements by more, nearly always falling short, and sometimes had the wrong sign. Among undoped semimetals it had the measured sign in CoSi, NbP, NbAs, TaAs and ScAs, but on r²SCAN's bands not in Fe₂VAl.", "Doping only moves the Fermi level in the static crystal's bands, which is crude at 10²¹ per cm³. Phonon drag and polarons are left out, and whether the crystal can be so doped or so heated isn't calculated."], "caution": "Some of these results are doubtful; see the notes after them.", "values": {"net_doping_per_cm3": [1e+18, 1e+19, 1e+20, 1e+21], "seebeck_coefficient_microvolt_per_K": {"300 K": [-1, -1, -1, -2], "600 K": [-2, -2, -2, -3], "900 K": [-2, -2, -2, -2]}, "seebeck_coefficient_with_scattering_by_density_of_states_microvolt_per_K": {"300 K": [3, 3, 3, 2], "600 K": [8, 8, 7, 4], "900 K": [12, 12, 11, 6]}, "seebeck_coefficient_by_axis_microvolt_per_K": {"a": {"300 K": [-4, -4, -4, -5], "600 K": [-7, -7, -7, -7], "900 K": [-8, -8, -8, -8]}, "c": {"300 K": [2, 2, 2, 1], "600 K": [4, 4, 3, 2], "900 K": [5, 5, 5, 4]}}, "conductivity_over_relaxation_time_1e18_per_ohm_m_s": {"300 K": [340, 340, 330, 330], "600 K": [330, 330, 330, 330], "900 K": [330, 330, 330, 330]}, "conductivity_over_relaxation_time_by_axis_1e18_per_ohm_m_s": {"a": {"300 K": [260, 260, 260, 250], "600 K": [260, 260, 260, 250], "900 K": [250, 250, 250, 250]}, "c": {"300 K": [490, 490, 490, 500], "600 K": [490, 490, 490, 500], "900 K": [490, 490, 490, 490]}}, "undoped_seebeck_coefficient_microvolt_per_K": {"300 K": -1, "600 K": -2, "900 K": -2}, "undoped_seebeck_coefficient_with_scattering_by_density_of_states_microvolt_per_K": {"300 K": 3, "600 K": 8, "900 K": 12}, "undoped_seebeck_coefficient_by_axis_microvolt_per_K": {"a": {"300 K": -4, "600 K": -7, "900 K": -8}, "c": {"300 K": 2, "600 K": 4, "900 K": 5}}, "undoped_conductivity_over_relaxation_time_1e18_per_ohm_m_s": {"300 K": 340, "600 K": 330, "900 K": 330}, "undoped_conductivity_over_relaxation_time_by_axis_1e18_per_ohm_m_s": {"a": {"300 K": 260, "600 K": 260, "900 K": 250}, "c": {"300 K": 490, "600 K": 490, "900 K": 490}}, "undoped_carriers_of_each_sign_per_cm3": {"300 K": 4.1e+21, "600 K": 4.1e+21, "900 K": 4.1e+21}, "fermi_level_below_the_valence_band_top_eV": {"300 K": [0.96, 0.96, 0.96, 1.03], "600 K": [0.96, 0.96, 0.97, 1.03], "900 K": [0.96, 0.96, 0.97, 1.03]}, "conductivity_mass_in_electron_masses": {"300 K": [0.53, 0.53, 0.53, 0.57], "600 K": [0.54, 0.54, 0.54, 0.57], "900 K": [0.55, 0.55, 0.55, 0.58]}, "seebeck_mass_in_electron_masses": {"300 K": [0.38, 0.37, 0.36, null], "600 K": [0.4, 0.4, 0.39, 0.33], "900 K": [0.45, 0.45, 0.44, 0.4]}, "overlap_of_these_bands_eV": 1.9}, "structure": {"cell": {"a": 4.19, "c": 10.864}, "sites": [["Sr", "2a", 0, 0, 0], ["Rh", "4d", 0, 0.5, 0.25], ["Ge", "4e", 0, 0, 0.3664]], "relaxed_in": "r²SCAN", "starting_structure": "a calculated one from the Materials Project"}, "ground_state": {"method": "r²SCAN", "program": "dft", "energy_above_hull_meV_per_atom": 0, "magnetic_order": "none"}, "notes_on_the_results": {"notes": ["The undoped crystal's own electrons and holes change the coefficient by 10 μV/K or more up to 10²¹ per cm³ at 300 K, up to 10²¹ at 600 K and up to 10²¹ at 900 K, and the second set's often at heavier doping and lower temperature too. Those values, of which some even have their sign reversed, hang on the overlap, and on giving electrons and holes the same relaxation time.", "The bands have an overlap of 1.90 eV, against an overlap of 1.81 eV without spin–orbit coupling. A narrow gap or an overlap can change much with the method, and these results with it.", "Within 0.3 eV of their top, the valence bands have maxima at a point near k = (0.32, 0, 0.99) (4 valleys). Here k is in the reciprocal axes of the conventional cell. Valleys with a barrier of under 15 meV between them count as one.", "BoltzTraP2 interpolated the bands from 792 k-points that symmetry leaves distinct, and misses further points in and around the overlap by about 5 meV.", "If the real crystal has a gap, even HSE06 may leave it too narrow or closed, since the structure was relaxed without one, which can move the bonds that set it.", "The undoped values hang on the overlap, and the coefficient above all on the assumption that electrons and holes have the same relaxation time. At 300, 600 and 900 K the two sets disagree even in its sign, so the bands alone don't settle it.", "No doping that was calculated gives the coefficient the carriers' own sign, so they have no power factor."]}, "run_times": {"this_property": ["r²SCAN+SOC single point with band energies, 4 runs (5 atoms, 576 k-points): from 9 s (bands at 48 k-points) to 23 s (bands at 254 k-points) on 16 vCPUs (AMD EPYC), summing to 72 s.", "BoltzTraP2, band interpolation and Boltzmann transport (5 atoms, 9 bands, 792 irreducible k-points): 37 s on 4 vCPUs (AMD EPYC).", "BoltzTraP2, band interpolation and search for valleys (5 atoms, 9 bands, 792 irreducible k-points): 31 s on 4 vCPUs (AMD EPYC).", "Together these used 24 vCPU-minutes."]}}